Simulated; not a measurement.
{"formula": "Sr2Ni3Si2", "space_group": "Pmma", "property": "optical response and colour of a metal", "method": {"name": "r²SCAN", "program": "dft", "known_error": "In our tests on 21 metals, its reflectance near 633 nm missed the measured one by 4 percentage points in the median, but by 19 to 28 in copper, TiN and AuAl₂, and in an earlier test by 38 in VN."}, "notes": ["The spectrum is that of independent particles, without local fields or spin–orbit coupling. The free electrons' damping isn't calculated, but taken as 0.1 eV. The transitions between bands are smeared by 0.1 eV, and their lifetimes, which would smooth peaks and dips, are left out.", "A reflectance is a flat surface's at normal incidence, and the colour is that of its mirror reflection in daylight. They and ε are means over polarisations. The film is free-standing and has that mean ε, and the sunlight is AM1.5G. The sphere is far smaller than the wavelength, and a value for a range is a mean over photon energy.", "The lowest plasmon is taken as the first energy at which ε₁ rises through zero with an ε₂ under 2, or under 5 if that zero is sharp. The strongest peak of energy loss can lie far higher. Over 8 eV ε₁ often grazes zero, so the plasmon can be many eV wide, and another zero could have counted. Its energy hasn't been tested against measurement."], "values": {"unscreened_plasma_energy_of_free_electrons_eV": 2.75, "least_unscreened_plasma_energy_over_polarisations_eV": 1.06, "polarisation_of_plasmon_and_onset": "along b", "lowest_plasmon_eV": 13.36, "interband_onset_eV": null, "reflectance_percent": {"450 nm": 46, "550 nm": 49, "633 nm": 56, "650 nm": 57}, "permittivity_at_633_nm": {"ε1": -4.1, "ε2": 13}, "interband_ε2": {"0.5 eV": 46, "0.75 eV": 36, "1 eV": 25, "1.25 eV": 27, "1.5 eV": 23, "2 eV": 12, "3 eV": 7.1, "5 eV": 5.4}, "plasmonic_quality_−ε1/ε2_at_633_nm": 0.31, "colour_CIELAB": {"L*": 76, "a*": 2, "b*": 3, "C*": 4}, "sunlight_absorbed_by_an_opaque_piece_percent": 44, "daylight_through_a_10_nm_film_percent": 36, "width_of_hyperbolic_range_eV": 0.0, "absorption_of_a_small_sphere_in_water_um2_per_um3": {"400 to 700 nm": 26, "700 to 1350 nm": 5.5}, "mean_interband_ε2_from_800_to_2500_nm": 30}, "structure": {"cell": {"a": 9.315, "b": 3.935, "c": 7.251}, "sites": [["Sr", "2a", 0, 0, 0], ["Sr", "2f", 0.25, 0.5, 0.3165], ["Ni", "2e", 0.25, 0, 0.6682], ["Ni", "4j", 0.0727, 0.5, 0.6414], ["Si", "2c", 0, 0, 0.5], ["Si", "2f", 0.25, 0.5, 0.853]], "relaxed_in": "r²SCAN", "starting_structure": "a calculated one, made by putting other elements into a structure from the Materials Project or the Crystallography Open Database and relaxing it with the learned potential PET-OMat"}, "ground_state": {"method": "r²SCAN", "program": "dft", "energy_above_hull_meV_per_atom": 63, "magnetic_order": "none"}, "notes_on_the_results": {"notes": ["The free electrons' plasma energy is 2.75 eV (2.6 along a, 3.9 along b and 1.1 along c). The plasmon is given for light polarised along b, where the crystal conducts best. That polarisation's ε₁ first rises through zero at 4.04 eV, but with an ε₂ of 3.8 that is too damped to count as a plasmon. With such a loss a zero counts only if its width is under a fifth of its energy, and this one's width is 2.48 eV. The lowest zero that is sharp, or has little loss, is the plasmon at 13.36 eV.", "For light polarised along b, the ε₂ of the transitions between bands is already over 1 at 0.3 eV, the lowest energy that is looked at, so no onset is given. A clear window, in which it stays under 1 just above the plasmon, is looked for only where the plasmon lies under 5 eV.", "At 633 nm, by axis, ε is −5.2 + 12i along a, −7.3 + 11i along b and 0.37 + 17i along c. Depending on the polarisation, it reflects 56% along a, 61% along b and 50% along c, a contrast of 11 points.", "The absorption of a small sphere of it in water has no strong, clear peak between 0.5 and 5 eV, but rises to 69 μm² per μm³ by 5 eV. The sphere's plasmon needs ε₁ near −3.5 and a small ε₂.", "From 0.3 eV, the lowest energy that is looked at, to 1.52 eV, ε₁ is negative for one polarisation and positive for another, and that is the widest of several such stretches. But to count as hyperbolic it has to be larger in size than ε₂ in both, and no such range is 0.05 eV wide. Within that stretch it comes nearest at 0.84 eV, where ε is −1.0 + 37i along a, −37 + 39i along b and 21 + 16i along c."]}, "run_times": {"this_property": ["r²SCAN single point with independent-particle optics (14 atoms, 240 k-points, 120-point k-mesh for the optics, 212 bands, k·p interpolation between the k-points): 3.2 min on 4 vCPUs (AMD EPYC)."]}}